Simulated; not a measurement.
{"material": "amorphous Ti₀.₇Ga₀.₃O₁.₈₅ on Ge", "family": "amorphous insulators on silicon, germanium and other cubic channels", "design": {"channel": "Ge", "host": "Ti", "guest": "Ga", "share": 0.3, "nitrogen": 0}, "what": "one cell of amorphous Ti₀.₇Ga₀.₃O₁.₈₅", "formula": "Ga12Ti28O74", "method": "Quenched from the melt with the learned potential PET-MAD, which also gave the vibrations, and relaxed with its cell in r²SCAN (our DFT code). The gap with vibrations is from one snapshot, so its difference from the gap at rest is noisy. A gap is at Γ. It passes over one filled level for every 20 anions, and up to as many empty ones that are spread over fewer than ten atoms. The number of empty levels that are passed over is 4 in r²SCAN, 2 in HSE06, and in dielectric-dependent PBE0 2 at rest and 0 in the snapshot. So those four gaps may not all end on the same level. With no empty level passed over in each, and the same filled ones, the gaps would be 3.29, 4.54, 5.17 and 5.08 eV. Our DFT code is version 0.2.0, and VASP is version 6.6.1, in our patched build r10. PET-MAD gives forces in two ways, as the gradient of its energy and by a quicker direct prediction, which needn't agree with it. This cell was quenched with the gradient, and the glasses in the method's own check against measurements with the direct forces. The optical permittivity is from r²SCAN in VASP.", "check_against_measurements": {"summary": "This method failed its check, against internal photoemission from one group on 12 channels and photoemission from seven groups on silicon. Between channels, a change in the insulator's conduction edge over the channel's valence edge was 0.68 eV off (root mean square), where 0.5 was allowed and predicting no change gives 0.70. A change of insulator was 0.69 eV off for electrons, against 0.64, and 0.87 for holes, against 0.92. Without silica, both were about twice as far off as predicting no change. Against internal photoemission, the conduction edges of insulators other than silica lay 0.5 eV too low on silicon, on average, and 0.5 eV too high on germanium. Barriers for holes were 0.7 eV too high on average, and Al₂O₃'s and HfO₂'s on silicon 0.9 to 2.3 eV too high. Nine of the alloy channels weren't compared, SiGe among them. The channel's gap, which the barrier for electrons subtracts, is unchecked, as are the density, the permittivity and the bonds.", "properties": {}}, "caveats": ["By our own rule, a cell is partly crystallised if its cations' strongest Bragg peak is over half a perfect crystal's. Glassy ones have 0.15 to 0.4 of it, and some lie between.", "The hybrid's gaps of these glasses can miss those of real films by about 2 eV either way. Silica's is 9.9 eV against a measured 8.9 (Afanas'ev and Stesmans, 2000)."], "quench_ps": 14.7, "partly_crystallised": false, "density_g_cm3": 3.673, "optical_permittivity_zz": 4.243, "gap_ev": {"r2scan": 3.626, "hse06": 4.706, "dielectric_dependent_pbe0": 5.334, "dielectric_dependent_pbe0_with_vibrations": 5.083}, "cations": {"Ga": {"anions_around": 4.417, "median_bond_angstrom": 1.873}, "Ti": {"anions_around": 5.25, "median_bond_angstrom": 1.91}}, "largest_force_left_ev_angstrom": 0.46, "structure_from_learned_potential": {"lattice_angstrom": [[11.53, 0.0, 0.0], [0.0, 11.53, 0.0], [0.0, 0.0, 11.53]], "sites_fractional": [["O", 0.3398, 0.753, 0.2874], ["O", 0.6321, 0.7047, 0.3544], ["O", 0.9893, 0.0528, 0.8184], ["Ti", 0.2336, 0.4519, 0.2318], ["O", 0.8768, 0.1031, 0.5833], ["Ti", 0.6447, 0.8876, 0.7196], ["Ti", 0.9879, 0.3029, 0.8173], ["O", 0.6339, 0.3093, 0.216], ["Ti", 0.8294, 0.0997, 0.4268], ["O", 0.4444, 0.5911, 0.4836], ["O", 0.3523, 0.39, 0.6093], ["O", 0.6194, 0.9932, 0.157], ["O", 0.4169, 0.6929, 0.7512], ["O", 0.479, 0.184, 0.1024], ["O", 0.4973, 0.9425, 0.344], ["Ti", 0.7482, 0.6872, 0.2499], ["Ga", 0.7097, 0.6186, 0.7303], ["Ti", 0.488, 0.2916, 0.2474], ["O", 0.7869, 0.8173, 0.1586], ["Ti", 0.428, 0.1839, 0.949], ["O", 0.9561, 0.2783, 0.4471], ["Ga", 0.8412, 0.0734, 0.7376], ["Ga", 0.9434, 0.805, 0.1142], ["Ti", 0.529, 0.1226, 0.6948], ["O", 0.1609, 0.4473, 0.046], ["O", 0.5152, 0.3622, 0.4138], ["O", 0.0182, 0.0707, 0.4044], ["O", 0.4205, 0.7927, 0.9814], ["Ti", 0.5636, 0.6936, 0.4981], ["O", 0.2016, 0.7806, 0.0727], ["O", 0.257, 0.4571, 0.3847], ["O", 0.8811, 0.6718, 0.3224], ["Ga", 0.7241, 0.2384, 0.9361], ["O", 0.8131, 0.9086, 0.7194], ["O", 0.0721, 0.1122, 0.1403], ["O", 0.4141, 0.8103, 0.5267], ["Ti", 0.9231, 0.3888, 0.5801], ["O", 0.7263, 0.5603, 0.1486], ["Ga", 0.275, 0.2742, 0.6838], ["O", 0.0802, 0.9891, 0.6171], ["O", 0.6721, 0.0615, 0.7511], ["Ga", 0.6002, 0.9699, 0.4634], ["O", 0.4864, 0.943, 0.7256], ["O", 0.1789, 0.3507, 0.7953], ["O", 0.5759, 0.2844, 0.6509], ["Ti", 0.4311, 0.6546, 0.9089], ["Ti", 0.9473, 0.5625, 0.8531], ["Ga", 0.6432, 0.3149, 0.5047], ["Ga", 0.9163, 0.7949, 0.6884], ["O", 0.8689, 0.6458, 0.7174], ["O", 0.195, 0.1902, 0.5759], ["O", 0.8136, 0.6186, 0.9286], ["Ti", 0.0184, 0.0245, 0.2519], ["O", 0.9072, 0.3371, 0.1649], ["Ti", 0.7688, 0.0008, 0.1258], ["Ti", 0.0526, 0.1349, 0.5552], ["O", 0.0452, 0.2268, 0.9583], ["O", 0.1559, 0.9834, 0.9471], ["O", 0.2804, 0.8779, 0.8276], ["O", 0.3875, 0.1815, 0.7592], ["O", 0.9878, 0.4979, 0.469], ["O", 0.9599, 0.4194, 0.9447], ["O", 0.6264, 0.8424, 0.5667], ["O", 0.9233, 0.9482, 0.0418], ["Ti", 0.6954, 0.5338, 0.98], ["Ga", 0.7556, 0.3994, 0.1821], ["O", 0.1804, 0.6049, 0.2002], ["O", 0.0462, 0.8651, 0.2285], ["O", 0.5726, 0.2448, 0.8785], ["O", 0.3748, 0.395, 0.195], ["O", 0.1001, 0.3617, 0.2377], ["Ti", 0.0367, 0.3417, 0.072], ["O", 0.8134, 0.4333, 0.3313], ["Ga", 0.1232, 0.856, 0.5112], ["O", 0.2148, 0.8309, 0.64], ["Ti", 0.3677, 0.8287, 0.6973], ["O", 0.4446, 0.1536, 0.3096], ["O", 0.7686, 0.1154, 0.0224], ["Ti", 0.3886, 0.4484, 0.474], ["O", 0.9771, 0.7823, 0.5414], ["O", 0.092, 0.604, 0.8742], ["O", 0.7743, 0.3876, 0.5703], ["O", 0.2991, 0.5855, 0.9612], ["O", 0.5298, 0.085, 0.5477], ["Ti", 0.2735, 0.4179, 0.908], ["O", 0.1269, 0.7157, 0.3982], ["O", 0.8597, 0.06, 0.2485], ["Ti", 0.3644, 0.8678, 0.39], ["O", 0.8385, 0.2291, 0.8203], ["Ti", 0.0275, 0.058, 0.9779], ["O", 0.4004, 0.0337, 0.949], ["O", 0.7258, 0.3785, 0.0133], ["O", 0.6461, 0.7531, 0.7926], ["O", 0.5525, 0.5934, 0.9859], ["O", 0.6637, 0.4859, 0.8101], ["Ti", 0.9573, 0.386, 0.334], ["Ti", 0.1881, 0.7582, 0.2524], ["Ti", 0.4711, 0.044, 0.1978], ["Ga", 0.9844, 0.6561, 0.4397], ["O", 0.3441, 0.9615, 0.1546], ["Ga", 0.548, 0.3787, 0.7782], ["O", 0.7142, 0.1996, 0.4245], ["O", 0.2154, 0.9209, 0.3925], ["O", 0.9482, 0.4453, 0.7354], ["O", 0.6544, 0.6069, 0.5834], ["O", 0.0324, 0.8172, 0.7963], ["O", 0.995, 0.6678, 0.0659], ["Ti", 0.147, 0.6354, 0.0296], ["Ti", 0.3135, 0.9061, 0.9994], ["O", 0.7501, 0.9696, 0.4223], ["O", 0.309, 0.2817, 0.9762], ["Ti", 0.1298, 0.9271, 0.7719], ["O", 0.414, 0.4418, 0.836], ["O", 0.0031, 0.2602, 0.6623]]}, "structure_after_r2scan": {"lattice_angstrom": [[11.767, 0.255, -0.357], [0.255, 11.523, -0.124], [-0.357, -0.124, 11.224]], "sites_fractional": [["O", 0.3281, 0.7601, 0.3095], ["O", 0.647, 0.6913, 0.3382], ["O", 0.9802, 0.0543, 0.8211], ["Ti", 0.2343, 0.4527, 0.2401], ["O", 0.8747, 0.1075, 0.5845], ["Ti", 0.6468, 0.8855, 0.7153], ["Ti", 0.9582, 0.2963, 0.8314], ["O", 0.6272, 0.3485, 0.2165], ["Ti", 0.8224, 0.0799, 0.4249], ["O", 0.473, 0.5991, 0.5056], ["O", 0.3889, 0.3871, 0.6245], ["O", 0.617, 0.9903, 0.153], ["O", 0.4159, 0.7127, 0.7551], ["O", 0.4978, 0.1995, 0.0933], ["O", 0.4933, 0.9377, 0.3262], ["Ti", 0.7577, 0.6816, 0.2333], ["Ga", 0.7298, 0.6138, 0.7438], ["Ti", 0.4936, 0.2968, 0.2376], ["O", 0.7832, 0.8075, 0.1337], ["Ti", 0.4236, 0.1845, 0.9423], ["O", 0.9696, 0.2815, 0.4594], ["Ga", 0.8364, 0.0671, 0.7344], ["Ga", 0.9347, 0.7935, 0.0907], ["Ti", 0.5346, 0.1213, 0.6939], ["O", 0.1697, 0.4402, 0.0562], ["O", 0.5191, 0.3632, 0.4191], ["O", 0.0014, 0.0637, 0.4145], ["O", 0.3999, 0.7899, 0.9886], ["Ti", 0.6029, 0.6779, 0.4897], ["O", 0.1939, 0.7793, 0.0834], ["O", 0.2752, 0.4705, 0.3986], ["O", 0.8927, 0.6623, 0.3081], ["Ga", 0.704, 0.2298, 0.9271], ["O", 0.8113, 0.9042, 0.7069], ["O", 0.0667, 0.0865, 0.1557], ["O", 0.3722, 0.8868, 0.5248], ["Ti", 0.921, 0.3907, 0.5883], ["O", 0.744, 0.5537, 0.1342], ["Ga", 0.2838, 0.2768, 0.6702], ["O", 0.0907, 0.9988, 0.6212], ["O", 0.6772, 0.0599, 0.7608], ["Ga", 0.5939, 0.9597, 0.4503], ["O", 0.4982, 0.9505, 0.7335], ["O", 0.2006, 0.371, 0.7695], ["O", 0.5879, 0.2747, 0.652], ["Ti", 0.4263, 0.6495, 0.9073], ["Ti", 0.9612, 0.5705, 0.8654], ["Ga", 0.6488, 0.2987, 0.5063], ["Ga", 0.9275, 0.7978, 0.691], ["O", 0.8912, 0.6526, 0.7308], ["O", 0.1895, 0.2021, 0.5624], ["O", 0.7981, 0.5966, 0.9081], ["Ti", 0.0152, 0.0003, 0.2643], ["O", 0.9158, 0.3281, 0.1717], ["Ti", 0.7609, 0.989, 0.1156], ["Ti", 0.0493, 0.1462, 0.559], ["O", 0.0411, 0.2226, 0.9694], ["O", 0.151, 0.9774, 0.9568], ["O", 0.2905, 0.9215, 0.8226], ["O", 0.3864, 0.1725, 0.7511], ["O", 0.9869, 0.5013, 0.4841], ["O", 0.9593, 0.4243, 0.9614], ["O", 0.6061, 0.8304, 0.5564], ["O", 0.9174, 0.9404, 0.0276], ["Ti", 0.6844, 0.523, 0.9671], ["Ga", 0.7642, 0.3927, 0.1779], ["O", 0.1697, 0.6036, 0.2054], ["O", 0.0241, 0.8383, 0.2248], ["O", 0.5548, 0.2479, 0.868], ["O", 0.3715, 0.3968, 0.1973], ["O", 0.1061, 0.3676, 0.2517], ["Ti", 0.041, 0.3471, 0.0788], ["O", 0.8217, 0.4323, 0.3338], ["Ga", 0.1235, 0.8571, 0.5115], ["O", 0.2086, 0.8212, 0.6498], ["Ti", 0.3649, 0.8506, 0.6949], ["O", 0.4519, 0.1554, 0.2953], ["O", 0.7543, 0.1078, 0.0161], ["Ti", 0.4099, 0.4597, 0.4845], ["O", 0.9761, 0.7913, 0.5383], ["O", 0.1151, 0.5623, 0.8731], ["O", 0.7774, 0.3756, 0.567], ["O", 0.3005, 0.5935, 0.9797], ["O", 0.5413, 0.0805, 0.5432], ["Ti", 0.2649, 0.4346, 0.9016], ["O", 0.1288, 0.7076, 0.4116], ["O", 0.8545, 0.0349, 0.2482], ["Ti", 0.3461, 0.905, 0.368], ["O", 0.8219, 0.23, 0.8208], ["Ti", 0.0209, 0.0506, 0.9869], ["O", 0.4008, 0.0361, 0.9967], ["O", 0.7226, 0.3687, 0.0076], ["O", 0.657, 0.7545, 0.788], ["O", 0.557, 0.6115, 0.9901], ["O", 0.6382, 0.4889, 0.7951], ["Ti", 0.9644, 0.3867, 0.3425], ["Ti", 0.1775, 0.7598, 0.267], ["Ti", 0.4677, 0.0474, 0.1761], ["Ga", 0.987, 0.6566, 0.4433], ["O", 0.3302, 0.9598, 0.1781], ["Ga", 0.5196, 0.3865, 0.7577], ["O", 0.7141, 0.1919, 0.4078], ["O", 0.1764, 0.9225, 0.3676], ["O", 0.9271, 0.4415, 0.7518], ["O", 0.7083, 0.6073, 0.5795], ["O", 0.0451, 0.8183, 0.8042], ["O", 0.9924, 0.6661, 0.0157], ["Ti", 0.1583, 0.6319, 0.0351], ["Ti", 0.3036, 0.9085, 0.0165], ["O", 0.745, 0.9536, 0.4312], ["O", 0.3128, 0.2876, 0.9601], ["Ti", 0.1324, 0.9317, 0.774], ["O", 0.4104, 0.4689, 0.8486], ["O", 0.0053, 0.2593, 0.6818]]}, "run_times": ["r²SCAN and HSE06 on the channel's crystal in our DFT code (8 atoms): 44 s on 16 vCPUs (Intel Xeon).", "melt and quench of the insulator on the channel with PET-MAD, 10 runs (238 atoms): 566 to 1,295 s each on 16 vCPUs (AMD EPYC, Intel Xeon).", "r²SCAN relaxation of the stack in our DFT code, 10 runs (238 atoms): 259 to 863 s each on 16 vCPUs (AMD EPYC, Intel Xeon).", "melt, quench and vibrations of the glass with PET-MAD, on its energy's gradient, 6 runs (114 atoms): 4,845 to 5,196 s each on 4 vCPUs (AMD EPYC).", "r²SCAN relaxation of the glass in our DFT code, 6 runs (114 atoms): 196 to 610 s each on 16 vCPUs (AMD EPYC).", "levels of the glass in our DFT code, once with HSE06 and twice with dielectric-dependent PBE0, 6 runs (114 atoms): 370 to 831 s each on 16 vCPUs (AMD EPYC, Intel Xeon)."]}